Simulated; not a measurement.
{"formula": "Li4TiTe3O12", "space_group": "P2", "property": "orbital make-up of the electronic states", "method": {"name": "r²SCAN, with Löwdin's projections of the states", "program": "our DFT code", "known_error": "In our tests on 61 crystals, our DFT code and VASP agreed within 0.05 eV on a centre and 1 point on a share nine times in ten, but another choice of orbitals often changes a share by 10 to 60% of itself, and typically moves a centre by 0.1 eV, or by 0.3 for an early metal's d and 0.7 for a metal's p."}, "notes": ["Our DFT code projects the states on free atoms' orbitals, made orthogonal by Löwdin's method, and our own script averages over energy, so counts and shares are approximate.", "A shell's centre is the mean energy of the middle 80% of its filled states, over all its element's atoms, and its marks are the means around their 10% and 90% points. Its count includes its share of the bonds, so a formally empty shell has one too.", "What a shell has below the lowest energy that is counted, as in the 2s bands of N, O and F, is left out, so its count can be short.", "Energies are from the valence-band top, and states are counted down to −12 eV, or −17 for Te 5s. A shell may have gaps between its marks, so its centre is a mean and needn't be a level. Weight in a distant band can pull a mark far out, and the centre too.", "The shares of the highest filled and the lowest empty state are means over any states that are degenerate with them. Those within 0.3 eV can differ, since a flatter band nearby can outweigh that state.", "The rest of the states lies in shells that aren't named, such as most elements' outer s, or in no orbital, as between the atoms. Most metals' empty p shells aren't projected on, so their neighbours' counts and shares take in part of that weight.", "These states are calculated without spin–orbit coupling, which would split Te 5p.", "The remaining notes are on the crystal's structure and ground state.", "The gap in r²SCAN is typically 20 to 30% too narrow, by our tests."], "values": {"filled_shells": {"Ti 3d": {"electrons_per_atom": 1.9, "centre_eV": -4.13, "lower_mark_eV": -6.5, "upper_mark_eV": -2.3}, "Te 5s": {"electrons_per_atom": 1.0, "centre_eV": -9.82, "lower_mark_eV": -12.2, "upper_mark_eV": -1.5}, "Te 5p": {"electrons_per_atom": 1.4, "centre_eV": -6.05, "lower_mark_eV": -7.2, "upper_mark_eV": -3.6}, "O 2p": {"electrons_per_atom": 5.0, "centre_eV": -3.43, "lower_mark_eV": -6.6, "upper_mark_eV": -1.7}}, "shares_within_0.3_eV_of_the_valence_band_top_percent": {"O 2p": 73, "Te 5s": 18, "Te 5p": 4, "Ti 3d": 1, "the rest": 4}, "shares_within_0.3_eV_of_the_conduction_band_bottom_percent": {"Ti 3d": 66, "O 2p": 20, "Te 5s": 9, "Te 5p": 2, "the rest": 3}, "shares_of_the_highest_filled_state_percent": {"O 2p": 75, "Te 5s": 17, "Te 5p": 4, "the rest": 4}, "shares_of_the_lowest_empty_state_percent": {"Ti 3d": 65, "O 2p": 20, "Te 5s": 10, "Te 5p": 2, "the rest": 3}}, "structure": {"cell": {"a": 4.995, "b": 8.794, "c": 5.128, "beta": 94.95}, "sites": [["Li", "1a", 0, 0, 0], ["Li", "1b", 0, 0.3889, 0.5], ["Li", "1c", 0.5, 0.82, 0], ["Li", "1d", 0.5, 0.5467, 0.5], ["Ti", "1a", 0, 0.5862, 0], ["Te", "1b", 0, 0.771, 0.5], ["Te", "1c", 0.5, 0.2911, 0], ["Te", "1d", 0.5, 0.0907, 0.5], ["O", "2e", 0.1961, 0.6033, 0.6881], ["O", "2e", 0.2188, 0.7434, 0.2102], ["O", "2e", 0.2082, 0.9156, 0.7005], ["O", "2e", 0.2677, 0.4386, 0.1342], ["O", "2e", 0.2826, 0.1348, 0.1453], ["O", "2e", 0.2947, 0.2654, 0.6625]], "relaxed_in": "r²SCAN", "starting_structure": "a calculated one from the Materials Project"}, "ground_state": {"method": "r²SCAN", "program": "our DFT code", "energy_above_hull_meV_per_atom": 44, "magnetic_order": "none"}, "run_times": {"this_property": ["Our DFT code, r²SCAN single point with density of states (20 atoms, 75 k-points, 847-point k-mesh for the density of states): 86 s on 16 vCPUs (Intel Xeon)."]}}